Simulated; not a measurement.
{"formula": "Ni4Pd3Pt2", "space_group": "C2/m", "property": "Bader charges", "method": {"name": "r²SCAN, with Bader's analysis of the density", "program": "our DFT code", "known_error": "In our tests on over 100 crystals, our DFT code's and VASP's mean charges of an element differed by 0.01 e in the median, and by about 0.3 e at most, in perchlorates, where our DFT code's match a calculation with all the electrons."}, "notes": ["A Bader charge is not an oxidation state: in a salt it's usually smaller, and in an alloy it also counts how the atoms share the space.", "Our own script averages the atoms' charges, and gives any maximum of the density on a bond between two like atoms of a non-metal or metalloid to those atoms.", "Electrons between the atoms, as in an electride, count as an atom's unless the density has a maximum there.", "The values leave out spin–orbit coupling.", "The remaining notes are on the crystal's structure and ground state.", "r²SCAN can give a metal moments that are too large, or that the real one lacks, and can choose the wrong order."], "values": {"mean_charges_e": {"Ni": 0.37, "Pd": -0.15, "Pt": -0.52}, "mean_basin_volumes_Å3": {"Ni": 10.5, "Pd": 14.6, "Pt": 17.1}}, "structure": {"cell": {"a": 8.191, "b": 3.83, "c": 7.932, "beta": 105.36}, "sites": [["Ni", "4i", 0.0004, 0, 0.6682], ["Ni", "4i", 0.3364, 0, 0.1122], ["Pd", "2a", 0, 0, 0], ["Pd", "4i", 0.3343, 0, 0.4371], ["Pt", "4i", 0.3287, 0, 0.7842]], "relaxed_in": "r²SCAN", "starting_structure": "a calculated one from the Alexandria database"}, "ground_state": {"method": "r²SCAN", "program": "our DFT code", "energy_above_hull_meV_per_atom": 31, "magnetic_order": "ferromagnetic"}, "run_times": {"this_property": ["Our DFT code, r²SCAN single point with Bader charges (9 atoms, 768 k-points, spin-polarised): 2.1 min on 16 vCPUs (AMD EPYC)."]}}